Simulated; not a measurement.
{"formula": "GaAlAs2", "space_group": "I-42d", "property": "Seebeck coefficient against doping and temperature", "of": {"carriers": "holes"}, "method": {"name": "Boltzmann equation at a constant relaxation time, on HSE06's bands with spin–orbit coupling, as our own script fitted them to its levels and r²SCAN's", "program": "The DFT code and BoltzTraP2 26.3.1"}, "notes": ["BoltzTraP2 interpolated the bands from 297 k-points that symmetry leaves distinct, and misses further points near the edges by about 2 meV.", "Each mass is that of one parabolic band with as many holes and the same conductivity or Seebeck coefficient.", "The values without an axis are for grains of all orientations side by side.", "While one sign of carrier conducts, the coefficient depends on how the relaxation time changes with energy, and not on its length. The second set of values has scattering in proportion to the density of states, which in doped crystals missed measurements by more, nearly always falling short, and sometimes had the wrong sign.", "Doping only moves the Fermi level in the static crystal's bands, which is crude at 10²¹ per cm³. Phonon drag and polarons are left out, and whether the crystal can be so doped or so heated isn't calculated.", "The remaining notes are on the crystal's structure and ground state.", "The gap in r²SCAN is typically 20 to 30% too narrow, by our tests."], "caution": "Some of these results are doubtful; see the notes after them.", "structure": {"cell": {"a": 5.672, "c": 11.349}, "sites": [["Ga", "4a", 0, 0, 0], ["Al", "4b", 0, 0, 0.5], ["As", "8d", 0.2501, 0.25, 0.125]], "relaxed_in": "r²SCAN", "starting_structure": "a calculated one from the Alexandria database"}, "values": {"net_doping_per_cm3": [1e+18, 1e+19, 1e+20, 1e+21], "seebeck_coefficient_microvolt_per_K": {"300 K": [461, 268, 112, 44], "600 K": [574, 377, 198, 83], "900 K": [646, 449, 261, 117]}, "seebeck_coefficient_with_scattering_by_density_of_states_microvolt_per_K": {"300 K": [395, 206, 62, 23], "600 K": [496, 300, 126, 44], "900 K": [561, 364, 180, 66]}, "seebeck_coefficient_by_axis_microvolt_per_K": {"a": {"300 K": [461, 268, 112, 45], "600 K": [573, 377, 198, 84], "900 K": [647, 449, 262, 118]}, "c": {"300 K": [461, 269, 113, 43], "600 K": [574, 378, 198, 82], "900 K": [646, 449, 261, 116]}}, "conductivity_over_relaxation_time_1e18_per_ohm_m_s": {"300 K": [0.06, 0.59, 5.5, 47], "600 K": [0.054, 0.54, 5.2, 48], "900 K": [0.052, 0.51, 5.0, 48]}, "conductivity_over_relaxation_time_by_axis_1e18_per_ohm_m_s": {"a": {"300 K": [0.06, 0.59, 5.5, 48], "600 K": [0.054, 0.54, 5.2, 48], "900 K": [0.051, 0.51, 5.0, 48]}, "c": {"300 K": [0.059, 0.59, 5.5, 47], "600 K": [0.055, 0.54, 5.2, 48], "900 K": [0.052, 0.52, 5.1, 48]}}, "undoped_seebeck_coefficient_microvolt_per_K": {"900 K": -257}, "undoped_seebeck_coefficient_with_scattering_by_density_of_states_microvolt_per_K": {"900 K": -97}, "undoped_seebeck_coefficient_by_axis_microvolt_per_K": {"a": {"900 K": -263}, "c": {"900 K": -245}}, "undoped_conductivity_over_relaxation_time_1e18_per_ohm_m_s": {"900 K": 4.2e-05}, "undoped_conductivity_over_relaxation_time_by_axis_1e18_per_ohm_m_s": {"a": {"900 K": 4.2e-05}, "c": {"900 K": 4.2e-05}}, "undoped_carriers_of_each_sign_per_cm3": {"900 K": 340000000000000.0}, "fermi_level_below_the_valence_band_top_eV": {"300 K": [-0.07, -0.01, 0.09, 0.33], "600 K": [-0.2, -0.08, 0.06, 0.32], "900 K": [-0.37, -0.19, 0.01, 0.3]}, "conductivity_mass_in_electron_masses": {"300 K": [0.47, 0.48, 0.51, 0.59], "600 K": [0.52, 0.52, 0.54, 0.59], "900 K": [0.55, 0.55, 0.56, 0.59]}, "seebeck_mass_in_electron_masses": {"300 K": [0.78, 0.79, 0.89, 1.5], "600 K": [0.93, 0.94, 1.0, 1.5], "900 K": [1.1, 1.1, 1.2, 1.5]}, "highest_power_factor_over_relaxation_time_1e10_W_per_m_K2_s": {"300 K": 9.1, "600 K": 33, "900 K": 65}, "doping_at_that_power_factor_per_cm3": {"300 K": 1e+21, "600 K": 1e+21, "900 K": 1e+21}, "seebeck_coefficient_at_that_power_factor_microvolt_per_K": {"300 K": 44, "600 K": 83, "900 K": 117}, "with_a_coefficient_of_at_least_100_microvolt_per_K": {"highest_power_factor_over_relaxation_time_1e10_W_per_m_K2_s": {"300 K": 7.0, "600 K": 31}, "doping_at_that_power_factor_per_cm3": {"300 K": 1e+20, "600 K": 6e+20}, "seebeck_coefficient_at_that_power_factor_microvolt_per_K": {"300 K": 101, "600 K": 100}}, "gap_of_these_bands_eV": 1.99}, "ground_state": {"method": "r²SCAN", "program": "dft", "energy_above_hull_meV_per_atom": 4, "magnetic_order": "none"}, "notes_on_the_results": {"notes": ["The bands are r²SCAN's, corrected by a fit to HSE06's own levels at 53 k-points. Near the edges the fit misses a point that is left out of it by about 4 meV, on average.", "The bands have a gap of 1.99 eV, against a gap of 1.70 eV in r²SCAN with spin–orbit coupling.", "Within 0.3 eV of their top, the valence bands have maxima at Γ (one valley, shared by 2 bands).", "The undoped values hang on the gap, and the coefficient above all on the assumption that electrons and holes have the same relaxation time. At 900 K they hold only for a perfect crystal, since a real one's defects can outnumber so few carriers. At 900 K the coefficient can be tens of μV/K off, since the sums count no state over 18 kT from the Fermi level. At 300 and 600 K the gap is too wide for the sums to give them.", "The highest power factor is sought among the dopings of 10¹⁷ to 10²¹ per cm³ that give the coefficient the carriers' own sign, and leave the Fermi level within 0.5 eV of the gap. At 300, 600 and 900 K it is still rising at one of those limits. At 300 and 600 K its coefficient is under 100 μV/K in size, so the carriers' own conduction of heat would leave a poor thermoelectric."], "on_the_method": {"known_error": "In our only tests with gaps over 1 eV in r²SCAN, on three oxides and TiCoSb, whose gaps reach 2.2 eV, it fell short of all 14 measured coefficients, typically by a third."}}, "run_times": {"this_property": ["r²SCAN+SOC single point with band energies, 5 runs (8 atoms, 75 k-points): from 7 s (bands at 27 k-points) to 30 s (bands at 123 k-points) on 16 vCPUs (AMD EPYC), summing to 98 s.", "r²SCAN+SOC single point with band energies (8 atoms, 75 k-points, bands at 5 k-points): 18 s on 4 vCPUs (AMD EPYC).", "Gaussian-process model of a hybrid's correction to the bands, 3 runs: 1 to 2 s each on 4 vCPUs (AMD EPYC), summing to 5 s.", "HSE06+SOC single point with band energies, 2 runs (8 atoms, 16 k-points, light settings): 2.5 min (bands at 20 k-points) and 3.1 min (bands at 28 k-points) on 16 vCPUs (AMD EPYC).", "BoltzTraP2, band interpolation and Boltzmann transport (8 atoms, 18 bands, 297 irreducible k-points): 14 s on 4 vCPUs (AMD EPYC).", "BoltzTraP2, band interpolation and search for valleys (8 atoms, 18 bands, 297 irreducible k-points): 13 s on 4 vCPUs (AMD EPYC).", "Together these used 2.0 vCPU-hours."]}}